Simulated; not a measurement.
{"film": "amorphous Ga–Zn oxide (Ga:Zn = 1:2)", "defect": "an oxygen vacancy", "method": "Plane-wave PAW DFT in VASP 6.6.1, with the potentials In_d, Ga_d_GW, Zn, O and H, at 450 eV, in a periodic amorphous cell of about 72 metal atoms, made self-consistent at the one k-point (¼, ¼, ¼). Each run begins with a rough one in PBEsol, which in a charged cell gives a BRMIX warning, as it starts from neutral atoms. Every run is a single point at a structure that r²SCAN relaxed in our DFT code, in a cell that a learned potential had quenched. A defect's structure is a minimum from a search about one site. It needn't be the lowest there, nor its charge the stable one. The cell has one defect for about 100 O, and a uniform background cancels any charge. Its O are matched to the perfect film's by the least movement, which also names any vacant site, and a distance from the defect is from the nearest of that site and its H. r²SCAN and LAK are meta-GGAs, and HSE06 is a screened hybrid. A hyperfine coupling, as ESR or ENDOR sees it, is between the cell's one unpaired electron and a nucleus, with the atoms at rest, scalar relativity and no spin–orbit coupling. It has an isotropic (Fermi contact) part and a dipolar one, and its principal values include both. The core's polarisation is included for O, and left out for the metals. The nuclear g-factors are 5.586 for ¹H, −0.758 for ¹⁷O, 1.231 for ¹¹⁵In, 1.344 for ⁶⁹Ga and 0.350 for ⁶⁷Zn, from PySCF's table. An atom's spin is that within its own sphere, so the atoms' spins add up to less than one, and H's small sphere holds only about 37% of a neutral H atom's. The spread is the share of the atoms over which the spin lies, by the participation ratio of their spins' sizes. The pattern's standard deviation is that in field of all the ESR lines together, resolved splittings included, from the couplings of all the cell's In, Ga and H, taken as those isotopes, over all directions, at a g of 2 and in a much greater field. It isn't one line's width, and where one nucleus gives most of it, ESR may see separate lines. In, Ga and Zn count as bonded to O within 2.65, 2.35 and 2.5 Å, and to H within 2.45, 2.2 and 2.25, and H to O within 1.3.", "film's_making": "The film is modelled by 7 cubic, periodic and stoichiometric cells of 156 atoms, with no surface and no hydrogen of their own. A learned potential cooled each from a melt, at 30 K/ps from 1,900 to 700 K, at no pressure. Most compositions were cooled more slowly, but those like this one then tend to crystallise. 1 more of this film's cells was dropped for beginning to crystallise. r²SCAN relaxed the cells to zero pressure, though a cube keeps a shear stress of about 1 GPa, and aged them: it put a vacancy (neutral, and +2) or a proton at each O, or a hydride beside each metal atom, relaxed, undid that and relaxed again, and kept any form that was over 0.04 eV lower with no O–O or metal–metal bond. A wider search can still find lower ones. A sputtered or ALD film isn't made so, and its structure may differ.", "known_errors": "Such a form is almost never the stable one, and many sites have none. Of about 2,100, 99% lay over the mean of the two neighbouring charges in HSE06, and a neutral H atom by 1.7 to 3.2 eV. In eight small radicals in r²SCAN, each element's largest principal values were on average within 3% of those of PySCF with all electrons. In another, whose spin lies in a p orbital of O, r²SCAN's isotropic part there was 50% too large, and HSE06's 4%. At a Zn with spin in its d shell, the core's term that is left out can exceed the isotropic coupling. In six defects' cells in r²SCAN, four k-points moved the largest isotropic coupling by at most 3%, though in three the gap closed, so a larger cell, which wasn't tried, might not hold the electron so. LAK's and HSE06's values are at r²SCAN's structure, and would differ at their own. No second code has repeated a film.", "lab_check": "Against the largest principal values at ten nuclei, of interstitial Zn in ZnSe, H in CaF₂, muonium in MgO and the radicals ZnH, GaO and InO, HSE06's median miss was 5%, with eight within 30%, which passes our bars of 15% and three quarters. r²SCAN's was 5%, and LAK's 6%. But the only Ga and In among them, in GaO and InO, were 46 and 68% too small in HSE06, 30 and 44% in r²SCAN, and 10 and 12% in LAK. We found no measured coupling of a vacancy, or in a film.", "series": "Hyperfine couplings: oxygen vacancies in amorphous Ga–Zn oxide (Ga:Zn = 1:2)", "cell": {"name": "cell 7, site 140", "atoms_with_no_defect": "Ga24 Zn48 O84", "side_Å": 12.62, "film's_density_g/cm³": 5.14}, "charge": "+1", "metals_about_the_vacant_site_in_the_perfect_film": "GaZn2", "atoms_within_4_Å_of_the_defect_or_described_below,_by_their_numbers_in_this_cell,_xyz_in_Å": "the vacant site: 0.00 0.00 0.00; Zn 25: 0.90 -0.70 0.78; Ga 9: -1.46 0.99 0.34; O 145: 1.79 -0.90 -0.97; O 89: -0.02 -1.23 2.45; O 126: -1.77 -1.50 -1.65; O 82: -1.66 1.41 2.10; Zn 71: 1.83 0.53 -2.37; O 105: -1.52 2.55 -0.68; O 143: -0.07 0.53 -3.04; O 113: -3.17 0.23 0.13; O 79: 1.79 2.33 1.31; O 115: 2.53 -0.52 1.97; Zn 24: 0.11 2.43 2.24; Ga 2: -0.62 -1.26 -3.05; O 140: 1.41 -3.00 0.62; Zn 27: -1.52 1.86 -2.49; Ga 15: 1.56 -2.89 -1.19; Zn 59: -0.25 -3.11 1.64; O 112: 2.36 2.27 -1.66; Ga 1: -3.38 -0.62 -1.48; Zn 45: 1.30 -0.26 3.55; Zn 62: 3.74 -0.61 -0.51; O 95: 0.41 -2.77 -2.66; Ga 13: 2.15 3.33 -0.16; Zn 28: 3.28 1.25 1.87; Zn 43: -2.02 4.07 0.46; Zn 37: -2.88 2.83 2.68", "electrons": "one more than O²⁻, OH⁻, H⁻ and H₂ need", "spin's_spread": {"r²SCAN": 0.041, "LAK": 0.041, "HSE06": 0.035}, "atom_with_the_most_spin_in_its_sphere": {"r²SCAN": "Ga 9", "LAK": "Ga 9", "HSE06": "Ga 9"}, "nuclei,_which_are_any_H_and_the_atoms_with_the_most_spin_or_contact_density": [{"nucleus": "⁶⁹Ga of atom 9", "neighbours": "O at 1.82, 1.87 and 1.88 Å; nearest metal Zn at 2.85 Å", "from_the_defect_Å": 1.79, "in_the_perfect_film": "O at 1.82, 1.82, 1.85 and 1.86 Å; nearest metal Zn at 2.89 Å", "moved_from_there_Å": 0.04, "spin_in_s,_p_and_d": {"r²SCAN": "0.098 0.111 0.004", "LAK": "0.104 0.111 0.003", "HSE06": "0.106 0.118 0.007"}, "isotropic_coupling_MHz": {"r²SCAN": 1884, "LAK": 2006, "HSE06": 1995}, "principal_values_MHz": {"r²SCAN": [1813, 1814, 2025], "LAK": [1931, 1931, 2156], "HSE06": [1919, 1920, 2147]}}, {"nucleus": "¹⁷O of atom 82", "neighbours_(and_how_many_O_each_metal_has)": "Ga at 1.82 Å (3 O), Zn at 1.96 Å (5 O), Zn at 2.04 Å (4 O)", "from_the_defect_Å": 3.03, "in_the_perfect_film": "Ga at 1.82 Å (4 O), Zn at 1.97 Å (4 O), Zn at 2.00 Å (4 O)", "moved_from_there_Å": 0.13, "spin_in_s,_p_and_d": {"r²SCAN": "0.004 0.055 0.000", "LAK": "0.004 0.058 0.000", "HSE06": "0.005 0.056 0.000"}, "isotropic_coupling_MHz": {"r²SCAN": -35.5, "LAK": -38.0, "HSE06": -37.2}, "principal_values_MHz": {"r²SCAN": [-23.9, -24.5, -58.1], "LAK": [-26.7, -27.4, -59.9], "HSE06": [-25.3, -25.9, -60.6]}}, {"nucleus": "⁶⁷Zn of atom 25", "neighbours": "O at 1.98, 1.98, 2.02 and 2.36 Å; nearest metal Zn at 2.81 Å", "from_the_defect_Å": 1.38, "in_the_perfect_film": "O at 1.89, 2.01, 2.02 and 2.02 Å; nearest metal Zn at 2.74 Å", "moved_from_there_Å": 0.71, "spin_in_s,_p_and_d": {"r²SCAN": "0.014 0.022 0.022", "LAK": "0.013 0.022 0.023", "HSE06": "0.017 0.025 0.018"}, "isotropic_coupling_MHz": {"r²SCAN": 62.2, "LAK": 51.9, "HSE06": 71.2}, "principal_values_MHz": {"r²SCAN": [53.4, 61.2, 72.0], "LAK": [42.9, 50.4, 62.5], "HSE06": [62.6, 69.1, 81.7]}}, {"nucleus": "¹⁷O of atom 89", "neighbours_(and_how_many_O_each_metal_has)": "Zn at 1.97 Å (4 O), Zn at 1.98 Å (4 O), Zn at 1.99 Å (5 O), Zn at 2.06 Å (4 O)", "from_the_defect_Å": 2.74, "in_the_perfect_film": "Zn at 1.93 Å (4 O), Zn at 1.97 Å (4 O), Zn at 2.02 Å (4 O), Ga at 2.07 Å (5 O)", "moved_from_there_Å": 0.96, "spin_in_s,_p_and_d": {"r²SCAN": "0.005 0.053 0.000", "LAK": "0.005 0.055 0.000", "HSE06": "0.005 0.049 0.000"}, "isotropic_coupling_MHz": {"r²SCAN": -39.3, "LAK": -41.0, "HSE06": -38.4}, "principal_values_MHz": {"r²SCAN": [-28.8, -29.2, -59.8], "LAK": [-30.8, -31.4, -60.7], "HSE06": [-28.6, -28.9, -57.8]}}, {"nucleus": "⁶⁷Zn of atom 43", "neighbours": "O at 1.96, 1.99, 2.01 and 2.04 Å; nearest metal Zn at 2.69 Å", "from_the_defect_Å": 4.57, "in_the_perfect_film": "O at 1.94, 1.98, 1.99 and 2.02 Å; nearest metal Zn at 2.71 Å", "moved_from_there_Å": 0.06, "spin_in_s,_p_and_d": {"r²SCAN": "0.005 0.003 0.000", "LAK": "0.005 0.003 0.000", "HSE06": "0.004 0.003 0.000"}, "isotropic_coupling_MHz": {"r²SCAN": 22.3, "LAK": 20.3, "HSE06": 18.5}, "principal_values_MHz": {"r²SCAN": [21.6, 21.8, 23.5], "LAK": [19.5, 19.7, 21.5], "HSE06": [17.9, 18.0, 19.6]}}, {"nucleus": "⁶⁷Zn of atom 37", "neighbours": "O at 1.94, 1.96, 1.98, 2.11 and 2.44 Å; nearest metal Zn at 2.69 Å", "from_the_defect_Å": 4.85, "in_the_perfect_film": "O at 1.95, 1.96, 1.97 and 2.08 Å; nearest metal Zn at 2.71 Å", "moved_from_there_Å": 0.12, "spin_in_s,_p_and_d": {"r²SCAN": "0.003 0.002 0.003", "LAK": "0.003 0.002 0.003", "HSE06": "0.003 0.002 0.002"}, "isotropic_coupling_MHz": {"r²SCAN": 13.6, "LAK": 13.1, "HSE06": 12.1}, "principal_values_MHz": {"r²SCAN": [12.5, 12.9, 15.3], "LAK": [12.1, 12.4, 14.8], "HSE06": [11.2, 11.4, 13.6]}}], "ESR_pattern's_standard_deviation_mT": {"whole": {"r²SCAN": 75.4, "LAK": 80.2, "HSE06": 79.8}, "without_the_nucleus_that_adds_most": {"r²SCAN": 1.1, "LAK": 0.9, "HSE06": 0.7}}, "run_times": ["r²SCAN single point with spin, and hyperfine couplings, in VASP (155 atoms): 1,321 s on 16 vCPUs (Intel Xeon).", "LAK single point with spin, and hyperfine couplings, in VASP (155 atoms): 914 s on 16 vCPUs (Intel Xeon).", "HSE06 single point with spin, and hyperfine couplings, in VASP (155 atoms): 2,752 s on 32 vCPUs (Intel Xeon)."]}